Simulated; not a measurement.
{"formula": "GeTe", "space_group": "R3m", "property": "a dopant's or impurity's charge states, levels and formation energy", "of": {"defect": "Pb on Ge's site"}, "series": ["Guests on Ge's site in GeTe (R3m)", "Pb on Ge's site in different crystals"], "results": {"r²SCAN+rVV10": {"method": {"name": "r²SCAN+rVV10 supercell at one k-point, searched from several starting structures in PBEsol, corrected for its size, and set against HSE06's band edges, with the energies of the states that are stable or nearly so from a larger supercell of 100 atoms at four k-points", "program": "VASP 6.6.1 for the supercells and the alignment of the band edges, and our DFT code for the host's permittivities, gap in HSE06 and competing phases, with our own scripts for the search, the relaxations and the size correction", "known_error": "As it's run here, against 16 measured levels of s and p elements on a site (12 in Si or Ge), this method was 0.09 eV off on average, or 7% of the gap (34% at worst), where guessing mid-gap is 31% off. That passed our mark. It gave no value for 2 more. For impurities of all sorts it missed our pass mark in Ge, since it lacked over a fifth of the levels and it often mistook the change from one guest to another: 29 levels were 24% of the gap off on average, and mostly too high. The tests of the method as it's run here weren't blind: the calculation, and our rules for which values count, were refined after results on those cases had been seen, though nothing was fitted to them. Formation energies were checked only for 8 interstitial 3d metals in Si, and were 0.43 eV (16%) from measured ones on average, and mostly too low.", "formation_energies": "They are VASP's, all lowered by 0.01 eV, which is our DFT code's difference from it on single points at a charge of 0, each with its own elements. That is because VASP's PAW files here are lighter."}, "values": {"host_band_gap_in_HSE06_eV": 0.72, "stable_charges": [0], "transition_levels": [], "formation_energy_with_fermi_level_at_valence_band_top_eV": {"0": 0.33}, "formation_energy_with_fermi_level_in_mid_gap_eV": 0.33, "growth_for_these_energies": {"favours_the_defect": "most", "chemical_potentials_from_elements_at_0_K_eV": {"Pb": -0.89, "Ge": 0.0}, "in_equilibrium_with": ["solid PbTe from the Materials Project"]}}, "bader_charges": {"method": "Bader's partition of r²SCAN+rVV10's density in our DFT code, on VASP's structures and spins, in units of e. They are usually much smaller than formal charges.", "by_the_cell's_charge": {"0": {"guest": 0.64, "atom_that_it_replaces": 0.39, "nearest_neighbours": [{"element": "Te", "count": 6, "mean_charge": -0.43, "in_the_perfect_crystal": -0.39}]}}}, "second_code": {"method": "Our DFT code repeated the stable states in r²SCAN+rVV10 as single points on VASP's structures and spins, with its own PAW files and its own energies of the elements. It then searched each for a lower electronic state, with the spin free and the atoms held. The structures, the band edges, any change in a larger supercell and any hydrogen-like estimate are taken from the first calculation, so those aren't checked.", "formation_energy_from_the_elements_in_mid_gap": {"VASP_eV": -0.55, "dft_eV": -0.56, "difference_as_percent": -0.7}, "search_by_charge": {"0": "It found no state more than 0.05 eV lower."}}}, "HSE06": {"method": {"name": "HSE06 supercell at one k-point, with the atoms relaxed from where r²SCAN+rVV10 left them after a search in PBEsol, and corrected for its size, with r²SCAN+rVV10's changes of energy in a larger supercell of 100 atoms at four k-points", "program": "Our DFT code, after the semilocal runs in VASP 6.6.1, with our own scripts for the search, the relaxations and the size correction", "known_error": "As it's run here, against 18 measured levels of s and p elements on a site (13 in Si or Ge), this method was 0.08 eV off on average, or 9% of the gap (36% at worst), and mostly too high, where guessing mid-gap is 32% off. That passed our mark. For impurities of all sorts it missed our pass mark in Ge, since it lacked over a fifth of the levels and it often mistook the change from one guest to another: 30 levels were 24% of the gap off on average, and mostly too high. The tests of the method as it's run here weren't blind: the calculation, and our rules for which values count, were refined after results on those cases had been seen, though nothing was fitted to them."}, "values": {"host_band_gap_eV": 0.72, "stable_charges": [0], "transition_levels": []}}, "DD-RSH-CAM": {"method": {"name": "DD-RSH-CAM supercell at one k-point, with the atoms relaxed from where r²SCAN+rVV10 left them after a search in PBEsol, and corrected for its size, with r²SCAN+rVV10's changes of energy in a larger supercell of 100 atoms at four k-points", "program": "Our DFT code, after the semilocal runs in VASP 6.6.1, with our own scripts for the search, the relaxations and the size correction", "known_error": "As it's run here, against 16 measured levels of s and p elements on a site (13 in Si or Ge), this method was 0.10 eV off on average, or 10% of the gap (42% at worst), and mostly too high, where guessing mid-gap is 31% off. That passed our mark. It gave no value for 2 more. For impurities of all sorts it missed our pass mark in Ge, since it lacked over a fifth of the levels and it often mistook the change from one guest to another: 30 levels were 23% of the gap off on average, and mostly too high. The tests of the method as it's run here weren't blind: the calculation, and our rules for which values count, were refined after results on those cases had been seen, though nothing was fitted to them."}, "values": {"host_band_gap_eV": 0.54, "stable_charges": [0], "transition_levels": []}}}, "formation_energy_from_the_elements_in_mid_gap": {"about": "The guest comes from its element at 0 K, and any atom that it replaces returns to its own, so no compound limits their chemical potentials. The Fermi level is in the middle of HSE06's gap, and each method has its own lowest charge there. The elements have r²SCAN's structures and magnetic orders in each method, but for weak moments and moves worth under 0.05 eV, and any change that r²SCAN found in a larger supercell is added in each. Unless it's noted otherwise, the r²SCAN and rev-vdW-DF2 values are VASP's, shifted by our DFT code's difference from it on single points in r²SCAN. The HSE06 value comes from the same code and supercells as its levels, with no dispersion forces. The rev-vdW-DF2 value comes from single points in VASP on r²SCAN's structures and spins, at each charge within 0.5 eV of the lowest in r²SCAN. HSE06's and rev-vdW-DF2's formation energies haven't been checked against measurements.", "r²SCAN+rVV10": {"program": "VASP, shifted towards our DFT code", "charge": 0, "energy_eV": -0.56}, "HSE06": {"program": "our DFT code", "charge": 0, "energy_eV": -0.46, "by_charge_with_fermi_level_at_valence_band_top_eV": {"0": -0.46}}, "rev-vdW-DF2": {"program": "VASP, shifted towards our DFT code", "charge": 0, "energy_eV": -0.17}, "agreement": {"on_the_sign": "they agree", "spread_eV": 0.39, "spread_as_percent_of_the_mean_size": 98}}, "explaining_quantities": {"about": "These are for the first supercell, and the charges that came out stable, except those whose energy is only an estimate. Each functional relaxes from the last one's structure, and stops once it's predicted to gain under 8 meV more (16 in r²SCAN, after its first step), so distances may be a few hundredths of an Å off its own minimum, or still the last one's. One k-point can split bonds that should be equal, by as much as 6% for a soft centre in a narrow gap, and so a splitting of that size doesn't show a real distortion. A guest's move off its site may be false too. Orbitals are Kohn–Sham ones at the supercell's one k-point, which misses the band edges, and count from that functional's own valence-band top with no correction for the cell's charge, so they aren't transition levels. The nearest atoms needn't all be bonded.", "host_band_edges_on_r²SCAN+rVV10's_structure_with_the_mean_potentials_aligned": {"r²SCAN+rVV10": {"valence_band_top_eV": 0.0, "conduction_band_bottom_eV": 0.52}, "HSE06": {"valence_band_top_eV": -0.11, "conduction_band_bottom_eV": 0.61}}, "host_static_permittivity_in_r²SCAN_principal_values": [39.2, 105.8, 105.8], "r²SCAN+rVV10": {"moments_and_shares": "within VASP's atomic spheres", "nearest_atoms_of_the_replaced_atom_Å": {"Te": [2.8, 2.86, 2.86, 3.17, 3.18, 3.23]}, "by_charge": {"0": {"no_atom_moved_in_this_functional": true, "nearest_atoms_Å": {"Te": [3.03, 3.06, 3.06, 3.25, 3.25, 3.26]}, "guest_off_its_site_Å": 0.09, "largest_move_of_a_host_atom_Å": 0.17, "the_cell's_moment_μB": 0, "highest_filled_orbital": {"eV": -0.39, "percent_on_the_guest": 2}, "lowest_empty_orbital": {"eV": 0.87, "percent_on_the_guest": 2}}}}, "HSE06": {"moments_and_shares": "Hirshfeld's and Voronoi's, in our DFT code", "nearest_atoms_of_the_replaced_atom_Å": {"Te": [2.8, 2.86, 2.86, 3.18, 3.18, 3.23]}, "by_charge": {"0": {"nearest_atoms_Å": {"Te": [3.04, 3.07, 3.07, 3.23, 3.23, 3.24]}, "guest_off_its_site_Å": 0.1, "largest_move_of_a_host_atom_Å": 0.18, "the_cell's_moment_μB": 0, "highest_filled_orbital": {"eV": -0.46, "percent_on_the_guest": 2}, "lowest_empty_orbital": {"eV": 1.12, "percent_on_the_guest": 2}}}}, "DD-RSH-CAM": {"moments_and_shares": "Hirshfeld's and Voronoi's, in our DFT code", "nearest_atoms_of_the_replaced_atom_Å": {"Te": [2.81, 2.87, 2.87, 3.17, 3.17, 3.22]}, "by_charge": {"0": {"no_atom_moved_in_this_functional": true, "nearest_atoms_Å": {"Te": [3.04, 3.06, 3.06, 3.24, 3.24, 3.25]}, "guest_off_its_site_Å": 0.09, "largest_move_of_a_host_atom_Å": 0.17, "the_cell's_moment_μB": 0, "highest_filled_orbital": {"eV": -0.45, "percent_on_the_guest": 2}, "lowest_empty_orbital": {"eV": 0.89, "percent_on_the_guest": 0}}}}}, "structure": {"host": {"relaxed_in": "r²SCAN+rVV10", "relaxed_by": "our DFT code", "cell": {"a": 4.171, "c": 10.808}, "sites": [["Ge", "3a", 0, 0, 0], ["Te", "3a", 0, 0, 0.4678]], "starting_structure": "a calculated one from the Materials Project"}, "defect_in_r²SCAN+rVV10": {"supercell_vectors_Å": [[0.0, 0.0, -10.808], [10.428, 6.021, -3.603], [0.0, -12.042, -3.603]], "the_16_nearest_atoms_from_the_guest_by_charge_Å": {"0": [["Te", -2.17, -1.26, 1.7], ["Te", 0.02, 2.53, 1.71], ["Te", 2.21, -1.25, 1.7], ["Te", 0.02, -2.47, -2.12], ["Te", -2.13, 1.25, -2.12], ["Te", 2.16, 1.25, -2.09], ["Ge", 2.06, 3.62, 0.11], ["Ge", 4.17, -0.02, 0.11], ["Ge", -2.1, 3.61, 0.1], ["Ge", 2.08, -3.62, 0.1], ["Ge", -4.2, -0.03, 0.11], ["Ge", -2.13, -3.63, 0.11], ["Ge", 2.07, -1.21, -3.58], ["Ge", -0.02, 2.41, -3.58], ["Ge", -2.1, -1.21, -3.58], ["Ge", 2.09, 1.21, 3.68]]}}}, "notes": {"on all the methods": ["Charges from +2 to −2 were calculated, in a supercell of 50 atoms whose images lie 10.8 Å apart. There, at one mean-value k-point, away from Γ, VASP relaxed 42 defect structures with PBEsol, and then, with r²SCAN+rVV10, the best at each charge that the defect held. A relaxation stops, often at its first step in the second functional, once it is predicted to gain under 4 meV more in the first or 8 meV in the second (16 after its first step), and that gain is counted. One that runs out of steps may have up to 50 meV left. The size correction (after Kumagai and Oba) uses a static permittivity of 39 to 106 by axis. Of the structures in PBEsol, 16 began from random distortions, at charges of 0 and −2, and eleven of these came to no usable end. Where PBEsol left other forms near the best there, the lowest few were relaxed in r²SCAN+rVV10 too. That stage found no clearly lower state that is counted.", "Spin–orbit coupling is left out, and could move a level in the 6p shell of Pb by half an eV or more, though hardly one in its 6s shell.", "An electron that might trap itself beside it wasn't sought.", "Only the nearest neighbours are listed, so longer bonds may be left out.", "Every value leaves out spin–orbit coupling, which in r²SCAN+rVV10 narrows the host's gap by 0.10 eV (20%).", "The host was relaxed with its symmetry kept. On a coarser k-mesh that both codes took, VASP's gap with the supercell's PAW files differs from our DFT code's in HSE06 by −0.020 eV (−2.7%), and in DD-RSH-CAM by +0.030 eV (+5.5%).", "DD-RSH-CAM's share of exact exchange comes from the electronic permittivity in r²SCAN, and wasn't made self-consistent. Fitted to the screening in the random-phase approximation on r²SCAN's bands, its inverse range is 1.21 Å⁻¹.", "The search can still miss a lower structure. In 91 settled defects of a random sample, twelve further random starting structures at each charge that they held lowered the least energy at some Fermi level by over 0.1 eV in 11, in r²SCAN's first supercell. The median of those falls was 0.4 eV (17% of the gap), and the largest 1.9 eV. Counting unstable charges too, 27 of 424 states fell by over 0.1 eV. This record's values include no such further random structures.", "To scale any error here, 0.1 eV is 14% of this crystal's gap in HSE06. The tests and other runs of ours that the methods' notes cite mostly used earlier builds of the programs."], "on r²SCAN+rVV10": ["Aligned by the mean electrostatic potential, HSE06's valence-band top lies 0.11 eV below r²SCAN+rVV10's, and its conduction-band bottom 0.09 eV above r²SCAN+rVV10's, whose gap is 0.52 eV with the supercell's settings. Unless it is said below, a deep level stays put while those edges move, so its depth changes by that edge's shift.", "With r²SCAN+rVV10, VASP also relaxed the states that are stable or nearly so in a larger supercell, of 100 atoms whose images lie 14.0 Å apart, and corrected them likewise. That changed their energies by +0.04 eV at 0. In that cell they and the perfect crystal were last relaxed with four k-points in place of one, which by itself changed their energies by up to 0.01 eV. One k-point had distorted the perfect crystal there, by 0.06 Å (root mean square), which the four undid. The first supercell keeps such a distortion, of 0.04 Å in r²SCAN+rVV10, so its structures are less sure. The results include those changes, while the structures are the first cell's. Any other charge takes the change of the nearest one that was repeated. Counting from the valence-band top, the first cell alone gave no level in the gap.", "The defect is neutral at every Fermi level, with no level in the gap. No negative state was found to be stable in the gap (though the crossing (0/−2) lies only 0.22 eV inside the conduction band).", "At a charge of 0, it has 6 Te at 3.03 to 3.26 Å, where Ge had 6 Te at 2.81 to 3.23 Å.", "At a charge of −2, where it isn't stable, the last carriers may be the band's own, which only so small a cell holds near the defect.", "The chemical potentials rest on energies at 0 K in r²SCAN+rVV10, by our DFT code, of the elements, the host and any competing phases, each relaxed within its symmetry and searched for lower magnetic states in small cells. Those phases were picked from lists of known and predicted crystals by earlier calculations and learned potentials' estimates, so one may have been missed. Unmeasured cells that seem to be only the host with a little of the guest weren't counted.", "The formation energy depends only on the difference between the two chemical potentials, and other pairs may give the same."], "on HSE06": ["Our DFT code then relaxed the perfect cell and two of the defect's structures in HSE06, on the same lattice but without dispersion forces. The perfect cell's atoms moved by up to 0.01 Å, which gained 0.01 eV, and the defect's structures were given the same moves beforehand. The valence-band top and the gap of 0.72 eV are HSE06's by our DFT code for the crystal's own cell, whose atoms were relaxed likewise, but on a k-mesh and with its symmetry kept. That hardly changed the gap.", "At each structure's end our DFT code searched for a lower electronic state, with the net spin free. The atoms were held in that search, so it can miss a state that is lower only once they have moved. For the states that count it found none more than 0.03 eV lower.", "With r²SCAN+rVV10, VASP also relaxed the states that are stable or nearly so in a larger supercell, of 100 atoms whose images lie 14.0 Å apart, and corrected them likewise. That changed their energies by +0.04 eV at 0. In that cell they and the perfect crystal were last relaxed with four k-points in place of one, which by itself changed their energies by up to 0.01 eV. One k-point had distorted the perfect crystal there, by 0.06 Å (root mean square), which the four undid. The first supercell keeps such a distortion, of 0.04 Å in r²SCAN+rVV10, so its structures are less sure. HSE06 wasn't run in that cell, and its energies at those charges are given the same changes. Any other charge takes the change of the nearest one that was repeated.", "The defect is neutral at every Fermi level, with no level found in the gap. No positive state was found to be stable in the gap. No negative state was found to be stable in the gap (though the crossing (0/−2) lies only 0.20 eV inside the conduction band).", "Counting from the valence-band top, the study from r²SCAN+rVV10's energies, in the same gap, has no level in the gap.", "At a charge of 0, it has 6 Te at 3.04 to 3.24 Å, where Ge had 6 Te at 2.81 to 3.24 Å.", "The defect's own relaxation in HSE06 gained 0.01 eV at 0 and 0.02 eV at −2."], "on DD-RSH-CAM": ["Our DFT code then relaxed the perfect cell and two of the defect's structures in DD-RSH-CAM, on the same lattice but without dispersion forces. The perfect cell's atoms moved by up to 0.01 Å, which gained 0.01 eV, and the defect's structures were given the same moves beforehand. The valence-band top and the gap of 0.54 eV are DD-RSH-CAM's by our DFT code for the crystal's own cell, whose atoms were relaxed likewise, but on a k-mesh and with its symmetry kept. That narrowed the gap by 0.01 eV. DD-RSH-CAM's share of exact exchange falls from 100% at short range to 3% at long range, which is the inverse of the crystal's electronic permittivity, and is half way between at 0.4 Å.", "At each structure's end our DFT code searched for a lower electronic state, with the net spin free. The atoms were held in that search, so it can miss a state that is lower only once they have moved. For the states that count it found none more than 0.03 eV lower.", "With r²SCAN+rVV10, VASP also relaxed the states that are stable or nearly so in a larger supercell, of 100 atoms whose images lie 14.0 Å apart, and corrected them likewise. That changed their energies by +0.04 eV at 0. In that cell they and the perfect crystal were last relaxed with four k-points in place of one, which by itself changed their energies by up to 0.01 eV. One k-point had distorted the perfect crystal there, by 0.06 Å (root mean square), which the four undid. The first supercell keeps such a distortion, of 0.04 Å in r²SCAN+rVV10, so its structures are less sure. DD-RSH-CAM wasn't run in that cell, and its energies at those charges are given the same changes. Any other charge takes the change of the nearest one that was repeated.", "The defect is neutral at every Fermi level, with no level found in the gap. No positive state was found to be stable in the gap. No negative state was found to be stable in the gap (though the crossing (0/−2) lies only 0.18 eV inside the conduction band).", "Counting from the valence-band top, the study from r²SCAN+rVV10's energies, in HSE06's gap of 0.7 eV, has no level in the gap.", "At a charge of 0, it has 6 Te at 3.04 to 3.25 Å, where Ge had 6 Te at 2.82 to 3.22 Å.", "The defect's own relaxation in DD-RSH-CAM gained 0.00 eV at 0 and 0.01 eV at −2."]}, "run_times": ["HSE06 single point, with a search for lower states, in our DFT code (50 atoms): 167 s on 8 vCPUs (AMD EPYC).", "HSE06 relaxation, with a search for lower states, in our DFT code (50 atoms): 144 s on 8 vCPUs (AMD EPYC).", "HSE06 band edges of the host in our DFT code (2 atoms): 6 s on 16 vCPUs (AMD EPYC).", "HSE06 relaxation of the host's own cell in our DFT code (2 atoms): 12 s on 8 vCPUs (AMD EPYC).", "HSE06 band edges of the host in our DFT code (2 atoms): 37 s on 8 vCPUs (Intel Xeon).", "HSE06 relaxation, with a search for lower states, in our DFT code, 2 runs (50 atoms): 12 to 14 s each on one H200.", "DD-RSH-CAM single point, with a search for lower states, in our DFT code (50 atoms): 220 s on 8 vCPUs (AMD EPYC).", "DD-RSH-CAM relaxation, with a search for lower states, in our DFT code (50 atoms): 124 s on 8 vCPUs (AMD EPYC).", "DD-RSH-CAM band edges of the host in our DFT code (2 atoms): 9 s on 16 vCPUs (AMD EPYC).", "DD-RSH-CAM relaxation of the host's own cell in our DFT code (2 atoms): 9 s on 8 vCPUs (AMD EPYC).", "DD-RSH-CAM band edges of the host in our DFT code (2 atoms): 42 s on 8 vCPUs (Intel Xeon).", "DD-RSH-CAM relaxation, with a search for lower states, in our DFT code, 2 runs (50 atoms): 15 to 17 s each on one H200.", "HSE06 single point of a reference in our DFT code, 2 runs (1 to 2 atoms): 15 to 16 s each on 8 vCPUs (AMD EPYC).", "r²SCAN+rVV10 single point, with a search for lower states, in our DFT code, 2 runs (50 atoms): 40 to 101 s each on 8 vCPUs (AMD EPYC, Intel Xeon).", "r²SCAN+rVV10 single point of a reference in our DFT code, 2 runs (1 to 2 atoms): 3 to 5 s each on 8 vCPUs (AMD EPYC, Intel Xeon)."]}